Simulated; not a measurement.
{"formula": "KNa2AuO2", "space_group": "Pnnm", "property": "Seebeck coefficient against doping and temperature", "of": {"carriers": "electrons"}, "method": {"name": "Boltzmann equation at a constant relaxation time, on r²SCAN's bands with spin–orbit coupling", "program": "The DFT code and BoltzTraP2 26.3.1", "known_error": "In our only tests with gaps over 1 eV in r²SCAN, on three oxides and TiCoSb, whose gaps reach 2.2 eV, it fell short of all 14 measured coefficients, typically by a third. Our checks add no k-points between the lines that a note describes, so a value can occasionally be off by several times what they show, above all where many bands cross near an edge, as in a supercell."}, "notes": ["Each mass is that of one parabolic band with as many electrons and the same conductivity or Seebeck coefficient.", "The values without an axis are for grains of all orientations side by side.", "While one sign of carrier conducts, the coefficient depends on how the relaxation time changes with energy, and not on its length. The second set of values has scattering in proportion to the density of states, which in doped crystals missed measurements by more, nearly always falling short, and sometimes had the wrong sign.", "Doping only moves the Fermi level in the static crystal's bands, which is crude at 10²¹ per cm³. Phonon drag and polarons are left out, and whether the crystal can be so doped or so heated isn't calculated.", "The remaining notes are on the crystal's structure and ground state.", "In our tests on compounds of Rh, Ir, Pd, Pt or Au with oxygen or a halogen, the gap in r²SCAN was typically 30 to 50% narrower than HSE06's, which may itself be too wide.", "With spin–orbit coupling a gap in r²SCAN is usually too narrow, so it needn't be nearer the real one than the gap without."], "caution": "Some of these results are doubtful; see the notes after them.", "structure": {"cell": {"a": 5.476, "b": 10.006, "c": 3.914}, "sites": [["K", "2a", 0, 0, 0], ["Na", "4g", 0.4104, 0.2304, 0], ["Au", "2c", 0, 0.5, 0], ["O", "4g", 0.249, 0.6477, 0]], "relaxed_in": "r²SCAN", "starting_structure": "a measured one from the Crystallography Open Database"}, "values": {"net_doping_per_cm3": [1e+18, 1e+19, 1e+20, 1e+21], "seebeck_coefficient_microvolt_per_K": {"300 K": [-630, -433, -241, -86], "600 K": [-722, -524, -328, -144], "900 K": [-768, -570, -372, -179]}, "seebeck_coefficient_with_scattering_by_density_of_states_microvolt_per_K": {"300 K": [-578, -381, -194, -71], "600 K": [-681, -483, -289, -120], "900 K": [-733, -534, -338, -152]}, "seebeck_coefficient_by_axis_microvolt_per_K": {"a": {"300 K": [-604, -406, -215, -76], "600 K": [-700, -502, -307, -134], "900 K": [-753, -554, -358, -171]}, "b": {"300 K": [null, null, null, -77], "600 K": [-719, -521, -324, -136], "900 K": [-763, -565, -367, -175]}, "c": {"300 K": [-648, -450, -260, -97], "600 K": [-740, -542, -344, -154], "900 K": [-780, -581, -383, -186]}}, "conductivity_over_relaxation_time_1e18_per_ohm_m_s": {"300 K": [0.019, 0.19, 1.9, 20], "600 K": [0.02, 0.2, 2.0, 20], "900 K": [0.02, 0.2, 2.0, 20]}, "conductivity_over_relaxation_time_by_axis_1e18_per_ohm_m_s": {"a": {"300 K": [0.022, 0.22, 2.1, 16], "600 K": [0.018, 0.18, 1.8, 16], "900 K": [0.017, 0.17, 1.7, 16]}, "b": {"300 K": [null, null, null, 16], "600 K": [0.016, 0.16, 1.6, 16], "900 K": [0.015, 0.15, 1.5, 15]}, "c": {"300 K": [0.021, 0.22, 2.2, 27], "600 K": [0.025, 0.25, 2.6, 29], "900 K": [0.028, 0.28, 2.8, 29]}}, "fermi_level_above_the_conduction_band_bottom_eV": {"300 K": [-0.12, -0.06, 0.0, 0.12], "600 K": [-0.3, -0.18, -0.06, 0.11], "900 K": [-0.5, -0.32, -0.14, 0.08]}, "conductivity_mass_in_electron_masses": {"300 K": [1.4, 1.5, 1.5, 1.4], "600 K": [1.4, 1.4, 1.4, 1.4], "900 K": [1.4, 1.4, 1.4, 1.4]}, "seebeck_mass_in_electron_masses": {"300 K": [2.9, 2.9, 2.9, 3.0], "600 K": [2.9, 2.9, 2.9, 2.9], "900 K": [2.8, 2.8, 2.8, 2.7]}, "highest_power_factor_over_relaxation_time_1e10_W_per_m_K2_s": {"300 K": 16, "600 K": 42, "900 K": 65}, "doping_at_that_power_factor_per_cm3": {"300 K": 5e+20, "600 K": 1e+21, "900 K": 1e+21}, "seebeck_coefficient_at_that_power_factor_microvolt_per_K": {"300 K": -122, "600 K": -144, "900 K": -179}, "gap_of_these_bands_eV": 2.46}, "ground_state": {"method": "r²SCAN", "program": "dft", "energy_above_hull_meV_per_atom": 0, "magnetic_order": "none"}, "notes_on_the_results": {"notes": ["The bands have a gap of 2.46 eV, against a gap of 2.57 eV without spin–orbit coupling.", "Within 0.3 eV of their bottom, the conduction bands have minima at a point near k = (0.19, 0, 0) (2 valleys) and at the zone-boundary point k = (0, 0.5, 0.5) (one valley, 0.07 eV higher). Here k is in the reciprocal axes of the conventional cell. Valleys with a barrier of under 15 meV between them count as one. Where two bands cross, the interpolation can make the crossing look like a valley.", "The sums count the calculated bands' states within 1.2 eV of the band edges, with BoltzTraP2's limit on the Fermi function's argument (fd._FD_XMAX) set to 60. For the second set, our script finds the mean squared velocity at each energy in bins of 0.005 meV, on up to eight randomly shifted k-meshes.", "BoltzTraP2 interpolated the bands from 676 k-points that symmetry leaves distinct, and misses further points near the edges by about 1 meV. The crystal's lattice planes lie up to 10.0 Å apart, so each k-point near a band edge was put on a line of 12 across the zone, at right angles to those planes. As a check, the sums were repeated with lines of half as many, and with a Fourier series that is smoother from one line to the next, each time with other random shifts. That changes the given tables of Seebeck coefficients and conductivities by 5% or less, with a coefficient's size taken as at least 86 μV/K and at most 500. Any that it changes by over 5%, or doesn't give, is null, as is an axis's coefficient wherever its conductivity is. So is any mass or power factor that rests on one, or itself changes by over 10%, or whose best doping isn't settled.", "The highest power factor is sought among the dopings of 10¹⁷ to 10²¹ per cm³ that give the coefficient the carriers' own sign, and leave the Fermi level within 0.5 eV of the gap. At 600 and 900 K it is still rising at one of those limits."]}, "run_times": {"this_property": ["r²SCAN+SOC single point with band energies, 5 runs (12 atoms, 48 k-points): from 9 s (bands at 42 k-points) to 3.8 min (bands at 220 k-points) on 16 vCPUs, summing to 5.4 min.", "BoltzTraP2, band interpolation and Boltzmann transport, 3 runs (12 atoms, 7 bands): from 13 s to 22 s (both of those: 676 irreducible k-points) on 4 vCPUs (AMD EPYC), summing to 54 s.", "BoltzTraP2, band interpolation and search for valleys (12 atoms, 7 bands, 242 irreducible k-points): 4 s on 4 vCPUs (AMD EPYC).", "Together these used 90 vCPU-minutes."]}}